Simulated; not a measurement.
{"formula": "Y(SeO3)F", "space_group": "P-1", "property": "orbital make-up of the electronic states", "method": {"name": "r²SCAN, with Löwdin's projections of the states", "program": "our DFT code", "known_error": "In our tests on 61 crystals, our DFT code and VASP agreed within 0.05 eV on a centre and 1 point on a share nine times in ten, but another choice of orbitals often changes a share by 10 to 60% of itself, and typically moves a centre by 0.1 eV, or by 0.3 for an early metal's d and 0.7 for a metal's p."}, "notes": ["Our DFT code projects the states on free atoms' orbitals, made orthogonal by Löwdin's method, and our own script averages over energy, so counts and shares are approximate.", "A shell's centre is the mean energy of the middle 80% of its filled states, over all its element's atoms, and its marks are the means around their 10% and 90% points. Its count includes its share of the bonds, so a formally empty shell has one too.", "What a shell has below the lowest energy that is counted, as in the 2s bands of N, O and F, is left out, so its count can be short.", "Energies are from the valence-band top, and states are counted down to −12 eV. A shell may have gaps between its marks, so its centre is a mean and needn't be a level. Weight in a distant band can pull a mark far out, and the centre too.", "The shares of the highest filled and the lowest empty state are means over any states that are degenerate with them. Those within 0.3 eV can differ, since a flatter band nearby can outweigh that state.", "The rest of the states lies in shells that aren't named, such as most elements' outer s, or in no orbital, as between the atoms. Most metals' empty p shells aren't projected on, so their neighbours' counts and shares take in part of that weight.", "The d shell of Y is wide enough to take in part of the neighbours' states, so its weight in the filled states can be too high.", "These states are calculated without spin–orbit coupling, which would split Se 4p.", "The remaining notes are on the crystal's structure and ground state.", "The gap in r²SCAN is typically 20 to 30% too narrow, by our tests."], "caution": "The crystal's structure or ground state is in some doubt; see the notes after the results.", "values": {"filled_shells": {"Y 4d": {"electrons_per_atom": 1.1, "centre_eV": -3.5, "lower_mark_eV": -6.0, "upper_mark_eV": -1.3}, "Se 4p": {"electrons_per_atom": 2.1, "centre_eV": -4.69, "lower_mark_eV": -5.9, "upper_mark_eV": -1.1}, "O 2p": {"electrons_per_atom": 4.9, "centre_eV": -2.51, "lower_mark_eV": -5.7, "upper_mark_eV": -0.7}, "F 2p": {"electrons_per_atom": 5.6, "centre_eV": -3.46, "lower_mark_eV": -4.5, "upper_mark_eV": -2.8}}, "shares_within_0.3_eV_of_the_valence_band_top_percent": {"O 2p": 71, "Se 4p": 13, "Y 4d": 2, "F 2p": 1, "the rest": 14}, "shares_within_0.3_eV_of_the_conduction_band_bottom_percent": {"Se 4p": 52, "O 2p": 20, "Y 4d": 10, "the rest": 17}, "shares_of_the_highest_filled_state_percent": {"O 2p": 72, "Se 4p": 12, "Y 4d": 1, "the rest": 14}, "shares_of_the_lowest_empty_state_percent": {"Se 4p": 54, "O 2p": 21, "Y 4d": 6, "the rest": 19}}, "structure": {"cell": {"a": 4.366, "b": 6.53, "c": 6.958, "alpha": 92.4, "beta": 95.03, "gamma": 96.49}, "sites": [["Y", "2i", 0.0414, 0.1359, 0.2573], ["Se", "2i", 0.18, 0.3554, 0.7783], ["O", "2i", -0.0075, 0.817, 0.0713], ["O", "2i", 0.0889, 0.4867, 0.2695], ["O", "2i", 0.1167, 0.177, 0.5857], ["F", "2i", 0.4583, 0.8422, 0.7589]], "relaxed_in": "r²SCAN", "starting_structure": "a calculated one from the Open Quantum Materials Database"}, "ground_state": {"method": "r²SCAN", "program": "our DFT code", "energy_above_hull_meV_per_atom": 10, "magnetic_order": "none"}, "notes_on_the_results": {"notes": ["The remaining notes are on the crystal's structure and ground state.", "Another structure of this formula, one from the Materials Project in space group P2_1/c, lies 7 meV per atom below the crystal."]}, "run_times": {"this_property": ["Our DFT code, r²SCAN single point with density of states (12 atoms, 96 k-points, 936-point k-mesh for the density of states): 34 s on 16 vCPUs (Intel Xeon)."]}}